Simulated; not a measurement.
{"formula": "MgCdTe2", "space_group": "R3m", "property": "point defect", "of": {"defect": "Al on Mg's site"}, "method": {"name": "HSE06 supercell at one k-point, with the atoms held where r²SCAN+rVV10 left them after a search in PBEsol, and corrected for its size", "program": "VASP 6.6.1, with our DFT code for the band gap and the permittivities, and pydefect 0.10.1 for the correction", "known_error": "Twenty donors' levels were 0.13 eV from measured ones on average, but the eight deeper than 0.1 eV were 0.3 off and the worst 1.2."}, "notes": ["Charges from +1 to −1 were calculated, in a supercell of 48 atoms whose images lie 12.1 Å apart. There, at one mean-value k-point, away from Γ, VASP relaxed eleven defect structures with PBEsol, and then, with r²SCAN+rVV10, the best at each charge that the defect held. A relaxation stops, often at its first step in the second functional, once it is predicted to gain under 4 meV more in the first or 8 meV in the second, and that gain is counted. One that runs out of steps may have up to 50 meV left. The size correction (after Kumagai and Oba) uses a static permittivity of 8.6 to 8.7 by axis.", "Only the nearest neighbours are listed, so longer bonds may be left out.", "A shallow level's depth isn't the hybrid's own, since the model takes its mass and permittivity from the study in r²SCAN.", "The remaining notes are on the crystal's structure and ground state.", "The gap in r²SCAN+rVV10 is typically 20 to 30% too narrow, by our tests.", "With spin–orbit coupling a gap in r²SCAN+rVV10 is usually too narrow, so it needn't be nearer the real one than the gap without."], "structure": {"cell": {"a": 4.585, "c": 22.399}, "sites": [["Mg", "3a", 0, 0, 0], ["Cd", "3a", 0, 0, 0.4986], ["Te", "3a", 0, 0, 0.3725], ["Te", "3a", 0, 0, 0.8755]], "relaxed_in": "r²SCAN+rVV10", "starting_structure": "a calculated one from the Alexandria database"}, "values": {"host_band_gap_eV": 2.22, "stable_charges": [1, 0], "transition_levels": [{"charges": "+1/0", "above_valence_band_eV": 2.19, "below_conduction_band_eV": 0.03, "kind": "shallow donor"}]}, "ground_state": {"method": "r²SCAN+rVV10", "program": "our DFT code", "energy_above_hull_meV_per_atom": 2, "magnetic_order": "none"}, "notes_on_the_results": {"notes": ["VASP then ran HSE06 on three of the defect's structures and on the perfect cell, with the atoms held. Those are the states that were stable in r²SCAN or might become so, and the hybrid hasn't tested any other charge. The valence-band top is the perfect cell's highest level, moved by r²SCAN's step from its k-point to the true top, and the gap of 2.2 eV is HSE06's by our DFT code. These values leave out spin–orbit coupling, which narrows the ground state's gap by 0.26 eV.", "As the Fermi level rises through the gap, the defect's charge goes from +1 to 0. (+1/0) is shallow: no deeper state of its electron was found, and a hydrogen-like model with a calculated band mass of 0.15 free-electron masses binds it by roughly 0.027 eV. No negative state was found to be stable in the gap (though the crossing (+1/−1) lies only 0.15 eV inside the conduction band).", "Counting from the valence-band top, the study from r²SCAN+rVV10's energies, in the same gap, has (+1/0) shallow, about 0.027 eV from the conduction-band bottom by a hydrogen-like model.", "At a charge of +1, it has 4 Te at 2.66 Å, where Mg had 4 Te at 2.79 Å."]}, "run_times": {"this_property": ["Our DFT code, r²SCAN single point, 2 runs (4 atoms): 4 s (64 k-points) and 8 s (256 k-points) on 4 vCPUs (AMD EPYC).", "Our DFT code, r²SCAN single point with band energies, 3 runs (4 atoms): from 4 s (196 k-points, bands at 4 k-points) to 11 s (64 k-points, bands at 68 k-points) on 4 vCPUs (AMD EPYC), summing to 20 s.", "Our DFT code, HSE06 single point (4 atoms, 64 k-points): 15 s on 16 vCPUs (AMD EPYC).", "Our DFT code, r²SCAN DFPT Γ-point phonons, permittivity and Born charges with their ground state (4 atoms, 108 k-points, 500-point k-mesh for the density and further k-points of its own for the field's response): 48 s on 4 vCPUs (AMD EPYC).", "pydefect, finite-size charge corrections, 15 runs: 2 to 4 s each on 4 vCPUs, summing to 34 s.", "Its runs, timed or not, include those on the perfect crystal, and the semilocal search for the defect's structures."]}}